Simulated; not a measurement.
{"material": "Nb₃Ga₂ on diamond(110)", "family": "contacts to diamond", "design": {"semiconductor": "diamond", "face": "(110)", "contact": "Nb3Ga2", "termination": null}, "name": "Nb₃Ga₂ on diamond(110)", "semiconductor": "diamond", "semiconductor_face": "(110)", "contact": "Nb3Ga2", "contact_structure": "relaxed from COD 1523839", "contact_space_group": "P4/mbm", "spin": "none, so any magnetic order is left out", "terminating_element": null, "segregated_element": null, "method": "Periodic cells of alternating semiconductor and contact, each with two interfaces and its own orientation of the contact, which takes the strain. The learned potential PET-MAD chose each cell's endings and arrangement. Our DFT code then relaxed all but the semiconductor's middle in r²SCAN (PAW, 480 eV). A barrier joins r²SCAN's Fermi level to the bulk's HSE06 band edges through the electrostatic potential in that middle, with spin–orbit coupling in the valence edge. It and the interface energy are means of the cell's two interfaces. The interface energy is against the bulk semiconductor and the strained contact, whose strain energy is the learned potential's, at the chemical potentials given, which are in the middle of any range that is left free, and against the pure element for any added atoms. That with no reservoir has each cell at the potentials that favour it least, of those that the two crystals allow. A relaxation has settled once its forces are under 0.12 eV/Å and the next step promises under 0.03 eV, or once they are under 0.35 eV/Å and two steps have gained under 0.03 eV.", "check_against_measurements": {"summary": "This method failed its comparison with measurements on such contacts. Against published hole barriers of 38 contacts on bare or terminated diamond, it was 0.62 eV off (root mean square), and 0.31 eV too high on average. The difference between two contacts or terminations was 0.66 eV off, which ties with the 0.67 eV of predicting none. Compounds and interface energies are unchecked. That comparison came before terminated faces were made to keep their order, and a rerun of most of those cases was no better. The calculated gap is 5.30 eV, against a measured 5.47 (as quoted by Baumann and Nemanich, Journal of Applied Physics 83, 2072, 1998). So these values are this method's, and aren't known to be a real contact's.", "properties": {}}, "notes": ["with one cell, the barrier is that of the arrangement found, and another search could give a different one", "every interface is clean and at 0 K; the search lets the outer 3 to 4 Å of each crystal mix, which for a reactive metal can take up most or all of the contact, as that may be only 11 Å thick", "the search is short and can miss the lowest arrangement, and the barriers have no image lowering or band bending", "the k-mesh is shifted to leave out the zone's centre, so states at a band's very edge aren't sampled; a negative barrier means that the Fermi level lies in the band, and its size is rough", "VASP supplied the band edges' small steps from the k-mesh to the true extrema, and the spin–orbit shift"], "electron_barrier_eV": 4.09, "hole_barrier_eV": 1.21, "hse06_band_gap_eV": 5.3, "interface_energy_J_per_m2": 4.16, "interface_energy_with_no_reservoir_J_per_m2": 4.3, "values_are": "means over the cells", "cells_without_a_result": 0, "barrier_standard_error_eV": 0.14, "barrier_standard_error_is": "from the 0.14 eV by which such a contact's cells usually scatter", "chemical_potentials_against_the_elements_eV": {"C": 0.0, "Nb": -0.37, "Ga": -0.56}, "cells": [{"contact_face": "(101)", "contact_strains_percent": [3.1, -2.5], "area_angstrom2": 53.8, "formula": "C157Ga19Nb26", "electron_barrier_eV": 4.09, "hole_barrier_eV": 1.21, "interface_energy_J_per_m2": 4.16, "k_mesh": [4, 4, 1], "largest_force_eV_per_angstrom": 0.315, "relaxation_settled": true, "thickest_mixed_layer_angstrom": 1.3, "contact_atoms": 45, "contact_atoms_over_3.6_angstrom_from_the_semiconductors": 25, "structure_from_the_learned_potential": {"lattice_angstrom": [[0.0, 7.121, 0.0], [-7.553, 0.0, 0.0], [0.209, 3.363, 31.037]], "species": ["Ga", "Nb", "Ga", "Nb", "Nb", "Ga", "Nb", "Ga", "Ga", "Nb", "Nb", "Ga", "C", "C", "C", "C", "C", "C", "C", "C", "C", "C", "C", "C", "C", "C", "C", "C", "C", "C", "C", "C", "C", "C", "C", "C", "C", "C", "C", "C", "C", "C", "C", "C", "C", "C", "C", "C", "C", "C", "C", "C", "C", "C", "C", "C", "C", "C", "C", "C", "C", "C", "C", "C", "C", "C", "C", "C", "C", "C", "C", "C", "C", "C", "C", "C", "C", "C", "C", "C", "C", "C", "C", "C", "C", "C", "C", "C", "C", "C", "C", "C", "C", "C", "C", "C", "C", "C", "C", "C", "C", "C", "C", "C", "C", "C", "C", "C", "C", "C", "C", "C", "C", "C", "C", "C", "C", "C", "C", "C", "C", "C", "C", "C", "C", "C", "C", "C", "C", "C", "C", "C", "C", "C", "C", "C", "C", "C", "C", "C", "C", "C", "C", "C", "C", "C", "C", "C", "C", "C", "C", "C", "C", "C", "C", "C", "C", "C", "C", "C", "C", "C", "C", "C", "C", "C", "C", "C", "Ga", "Nb", "Nb", "Ga", "Nb", "C", "Ga", "Nb", "Nb", "Ga", "Nb", "Ga", "Nb", "Nb", "Ga", "Nb", "Ga", "Nb", "Nb", "Ga", "Nb", "Ga", "Nb", "Nb", "Ga", "Nb", "Ga", "Nb", "Nb", "Ga", "Nb", "Ga", "Nb", "Nb"], "cartesian_positions_angstrom": [[-2.065, 0.161, -11.397], [-1.266, 2.78, -11.09], [-0.61, 5.461, -10.733], [-4.12, 1.544, -10.622], [-3.261, 5.237, -10.048], [-6.692, 1.793, -9.633], [-6.059, 6.281, -9.082], [-2.621, 2.924, -8.856], [-5.089, 3.668, -8.734], [-1.184, 0.132, -8.718], [-0.298, 4.158, -8.551], [-3.841, 0.397, -8.298], [-1.256, 5.407, -6.959], [-2.525, 6.226, -6.952], [-7.571, 2.605, -6.937], [-5.062, 2.613, -6.93], [-7.556, 6.256, -6.933], [-6.316, 5.399, -6.933], [-5.036, 6.215, -6.929], [-1.263, 1.72, -6.933], [-3.777, 5.395, -6.914], [-2.513, 2.588, -6.894], [-3.791, 1.775, -6.85], [-6.317, 1.86, -6.826], [-6.308, 4.441, -5.707], [-3.78, 4.436, -5.724], [-2.517, 3.566, -5.698], [-1.263, 4.455, -5.694], [-5.047, 3.57, -5.686], [-6.305, 0.875, -5.689], [-0.012, 3.563, -5.676], [-7.561, 0.015, -5.662], [-2.527, 7.126, -5.648], [-5.044, 0.014, -5.655], [-1.265, 0.876, -5.657], [-3.785, 0.881, -5.633], [-5.037, 2.681, -4.408], [-1.265, 5.342, -4.415], [-5.047, 6.221, -4.412], [-6.299, 5.336, -4.417], [-7.552, 6.224, -4.41], [-2.52, 2.669, -4.408], [-2.524, 6.225, -4.408], [-1.262, 1.78, -4.401], [-0.011, 2.677, -4.408], [-6.296, 1.799, -4.406], [-3.781, 5.342, -4.415], [-3.786, 1.783, -4.397], [0.0, 0.0, -3.147], [-1.259, 4.451, -3.147], [0.0, 3.561, -3.147], [-1.259, 0.89, -3.147], [-5.036, 0.0, -3.147], [-6.294, 4.451, -3.147], [-5.036, 3.561, -3.147], [-6.294, 0.89, -3.147], [-2.518, 0.0, -3.147], [-3.777, 4.451, -3.147], [-2.518, 3.561, -3.147], [-3.777, 0.89, -3.147], [-6.294, 1.78, -1.888], [0.0, 6.231, -1.888], [-6.294, 5.341, -1.888], [0.0, 2.67, -1.888], [-3.777, 1.78, -1.888], [-5.036, 6.231, -1.888], [-3.777, 5.341, -1.888], [-5.036, 2.67, -1.888], [-1.259, 1.78, -1.888], [-2.518, 6.231, -1.888], [-1.259, 5.341, -1.888], [-2.518, 2.67, -1.888], [-5.036, 3.561, -0.629], [-6.294, 0.89, -0.629], [-5.036, 0.0, -0.629], [-6.294, 4.451, -0.629], [-2.518, 3.561, -0.629], [-3.777, 0.89, -0.629], [-2.518, 0.0, -0.629], [-3.777, 4.451, -0.629], [0.0, 3.561, -0.629], [-1.259, 0.89, -0.629], [0.0, 0.0, -0.629], [-1.259, 4.451, -0.629], [-3.777, 5.341, 0.629], [-5.036, 2.67, 0.629], [-3.777, 1.78, 0.629], [-5.036, 6.231, 0.629], [-1.259, 5.341, 0.629], [-2.518, 2.67, 0.629], [-1.259, 1.78, 0.629], [-2.518, 6.231, 0.629], [-6.294, 5.341, 0.629], [-7.553, 2.67, 0.629], [-6.294, 1.78, 0.629], [-7.553, 6.231, 0.629], [-2.518, 0.0, 1.888], [-3.777, 4.451, 1.888], [-2.518, 3.561, 1.888], [-3.777, 0.89, 1.888], [0.0, 0.0, 1.888], [-1.259, 4.451, 1.888], [0.0, 3.561, 1.888], [-1.259, 0.89, 1.888], [-5.036, 0.0, 1.888], [-6.294, 4.451, 1.888], [-5.036, 3.561, 1.888], [-6.294, 0.89, 1.888], [-1.259, 1.78, 3.147], [-2.518, 6.231, 3.147], [-1.259, 5.341, 3.147], [-2.518, 2.67, 3.147], [-6.294, 1.78, 3.147], [-7.553, 6.231, 3.147], [-6.294, 5.341, 3.147], [-7.553, 2.67, 3.147], [-3.777, 1.78, 3.147], [-5.036, 6.231, 3.147], [-3.777, 5.341, 3.147], [-5.036, 2.67, 3.147], [-7.553, 3.569, 4.398], [-0.0, -0.0, 4.402], [-2.519, 3.566, 4.403], [-6.296, 0.893, 4.4], [-5.04, 0.0, 4.406], [-5.034, 3.566, 4.408], [-3.779, 0.884, 4.408], [-2.515, 0.004, 4.407], [-6.292, 4.452, 4.412], [-1.258, 0.892, 4.411], [-1.26, 4.452, 4.411], [-3.777, 4.452, 4.411], [-6.292, 1.788, 5.648], [-0.002, 2.679, 5.651], [-3.776, 1.788, 5.66], [-7.557, 6.228, 5.662], [-5.03, 6.231, 5.668], [-2.516, 2.681, 5.662], [-6.293, 5.343, 5.673], [-5.032, 2.681, 5.668], [-1.259, 1.784, 5.668], [-1.268, 5.343, 5.676], [-3.777, 5.333, 5.682], [-2.527, 6.236, 5.676], [-6.295, 0.897, 6.897], [0.006, 0.001, 6.91], [-5.035, 0.016, 6.919], [-1.25, 0.868, 6.927], [-0.004, 3.548, 6.93], [-2.511, 3.564, 6.936], [-2.52, 0.012, 6.943], [-5.04, 3.571, 6.944], [-3.774, 0.877, 6.954], [-1.254, 4.442, 6.948], [-6.308, 4.429, 6.965], [-3.774, 4.435, 6.97], [-3.763, 1.866, 8.083], [-6.297, 1.788, 8.143], [-0.009, 2.6, 8.14], [-2.505, 2.603, 8.158], [-6.306, 5.382, 8.151], [-7.557, 6.206, 8.169], [-5.051, 6.2, 8.169], [-3.788, 5.385, 8.188], [-5.026, 2.62, 8.192], [-1.251, 1.745, 8.202], [-2.527, 6.219, 8.205], [-1.261, 5.358, 8.229], [-6.153, 0.342, 9.533], [-1.246, 3.537, 9.744], [-1.25, 7.078, 9.925], [-4.9, 3.537, 9.97], [-3.923, 6.107, 10.266], [-7.081, 2.871, 10.812], [-3.235, 1.644, 10.899], [-6.661, 5.031, 11.318], [-5.878, 1.497, 11.82], [-1.801, 5.208, 11.794], [-1.033, 2.562, 12.391], [-0.315, 7.057, 12.604], [-3.747, 3.734, 12.68], [-2.921, 0.208, 13.182], [-6.29, 3.553, 13.515], [-5.572, 6.175, 13.768], [-4.798, 1.695, 14.236], [-0.718, 4.964, 14.358], [-7.428, 1.387, 14.808], [-3.336, 5.225, 14.906], [-2.557, 2.599, 15.352], [-1.863, 7.058, 15.702], [-5.231, 3.762, 15.952], [-4.462, 0.225, 16.359], [-0.29, 3.505, 16.545], [-7.154, 6.156, 16.913], [-6.399, 1.659, 17.396], [-2.26, 4.966, 17.447], [-1.489, 1.412, 17.858], [-4.895, 5.272, 18.031], [-4.147, 2.603, 18.534], [-3.385, 7.065, 18.855], [-6.808, 3.84, 19.079], [-5.968, 0.142, 19.621]]}, "structure_relaxed_in_r2scan": {"lattice_angstrom": [[0.0, 7.121, 0.0], [-7.553, 0.0, 0.0], [0.122, 3.265, 31.023]], "species": ["Ga", "Nb", "Ga", "Nb", "Nb", "Ga", "Nb", "Ga", "Ga", "Nb", "Nb", "Ga", "C", "C", "C", "C", "C", "C", "C", "C", "C", "C", "C", "C", "C", "C", "C", "C", "C", "C", "C", "C", "C", "C", "C", "C", "C", "C", "C", "C", "C", "C", "C", "C", "C", "C", "C", "C", "C", "C", "C", "C", "C", "C", "C", "C", "C", "C", "C", "C", "C", "C", "C", "C", "C", "C", "C", "C", "C", "C", "C", "C", "C", "C", "C", "C", "C", "C", "C", "C", "C", "C", "C", "C", "C", "C", "C", "C", "C", "C", "C", "C", "C", "C", "C", "C", "C", "C", "C", "C", "C", "C", "C", "C", "C", "C", "C", "C", "C", "C", "C", "C", "C", "C", "C", "C", "C", "C", "C", "C", "C", "C", "C", "C", "C", "C", "C", "C", "C", "C", "C", "C", "C", "C", "C", "C", "C", "C", "C", "C", "C", "C", "C", "C", "C", "C", "C", "C", "C", "C", "C", "C", "C", "C", "C", "C", "C", "C", "C", "C", "C", "C", "C", "C", "C", "C", "C", "C", "Ga", "Nb", "Nb", "Ga", "Nb", "C", "Ga", "Nb", "Nb", "Ga", "Nb", "Ga", "Nb", "Nb", "Ga", "Nb", "Ga", "Nb", "Nb", "Ga", "Nb", "Ga", "Nb", "Nb", "Ga", "Nb", "Ga", "Nb", "Nb", "Ga", "Nb", "Ga", "Nb", "Nb"], "cartesian_positions_angstrom": [[-1.925, 0.33, -11.408], [-1.117, 2.952, -11.072], [-0.457, 5.636, -10.709], [-3.946, 1.69, -10.588], [-3.134, 5.388, -10.011], [-6.482, 1.956, -9.728], [-5.982, 6.427, -9.008], [-2.507, 3.043, -8.802], [-4.946, 3.764, -8.669], [-0.973, 0.494, -8.795], [-0.164, 4.266, -8.555], [-3.657, 0.445, -8.306], [-1.245, 5.371, -6.915], [-2.513, 6.199, -6.945], [-7.561, 2.655, -6.917], [-5.033, 2.624, -6.934], [-7.557, 6.242, -6.94], [-6.302, 5.402, -6.915], [-5.028, 6.219, -6.905], [-1.248, 1.759, -6.892], [-3.778, 5.405, -6.884], [-2.506, 2.603, -6.872], [-3.775, 1.789, -6.836], [-6.306, 1.88, -6.816], [-6.293, 4.442, -5.689], [-3.772, 4.431, -5.708], [-2.51, 3.564, -5.69], [-1.258, 4.449, -5.675], [-5.038, 3.565, -5.682], [-6.3, 0.878, -5.694], [0.0, 3.575, -5.658], [-7.557, 0.021, -5.666], [-2.514, 7.129, -5.655], [-5.037, 0.016, -5.66], [-1.252, 0.88, -5.658], [-3.777, 0.882, -5.632], [-5.035, 2.674, -4.41], [-1.259, 5.339, -4.407], [-5.039, 6.227, -4.41], [-6.294, 5.342, -4.413], [-7.551, 6.227, -4.415], [-2.518, 2.676, -4.41], [-2.516, 6.225, -4.414], [-1.26, 1.784, -4.398], [0.0, 2.674, -4.404], [-6.295, 1.794, -4.402], [-3.776, 5.343, -4.412], [-3.775, 1.784, -4.39], [0.0, 0.0, -3.147], [-1.259, 4.451, -3.147], [0.0, 3.561, -3.147], [-1.259, 0.89, -3.147], [-5.036, 0.0, -3.147], [-6.294, 4.451, -3.147], [-5.036, 3.561, -3.147], [-6.294, 0.89, -3.147], [-2.518, 0.0, -3.147], [-3.777, 4.451, -3.147], [-2.518, 3.561, -3.147], [-3.777, 0.89, -3.147], [-6.294, 1.78, -1.888], [0.0, 6.231, -1.888], [-6.294, 5.341, -1.888], [0.0, 2.67, -1.888], [-3.777, 1.78, -1.888], [-5.036, 6.231, -1.888], [-3.777, 5.341, -1.888], [-5.036, 2.67, -1.888], [-1.259, 1.78, -1.888], [-2.518, 6.231, -1.888], [-1.259, 5.341, -1.888], [-2.518, 2.67, -1.888], [-5.036, 3.561, -0.629], [-6.294, 0.89, -0.629], [-5.036, 0.0, -0.629], [-6.294, 4.451, -0.629], [-2.518, 3.561, -0.629], [-3.777, 0.89, -0.629], [-2.518, 0.0, -0.629], [-3.777, 4.451, -0.629], [0.0, 3.561, -0.629], [-1.259, 0.89, -0.629], [0.0, 0.0, -0.629], [-1.259, 4.451, -0.629], [-3.777, 5.341, 0.629], [-5.036, 2.67, 0.629], [-3.777, 1.78, 0.629], [-5.036, 6.231, 0.629], [-1.259, 5.341, 0.629], [-2.518, 2.67, 0.629], [-1.259, 1.78, 0.629], [-2.518, 6.231, 0.629], [-6.294, 5.341, 0.629], [-7.553, 2.67, 0.629], [-6.294, 1.78, 0.629], [-7.553, 6.231, 0.629], [-2.518, 0.0, 1.888], [-3.777, 4.451, 1.888], [-2.518, 3.561, 1.888], [-3.777, 0.89, 1.888], [0.0, 0.0, 1.888], [-1.259, 4.451, 1.888], [0.0, 3.561, 1.888], [-1.259, 0.89, 1.888], [-5.036, 0.0, 1.888], [-6.294, 4.451, 1.888], [-5.036, 3.561, 1.888], [-6.294, 0.89, 1.888], [-1.259, 1.78, 3.147], [-2.518, 6.231, 3.147], [-1.259, 5.341, 3.147], [-2.518, 2.67, 3.147], [-6.294, 1.78, 3.147], [-7.553, 6.231, 3.147], [-6.294, 5.341, 3.147], [-7.553, 2.67, 3.147], [-3.777, 1.78, 3.147], [-5.036, 6.231, 3.147], [-3.777, 5.341, 3.147], [-5.036, 2.67, 3.147], [-7.561, 3.565, 4.401], [-0.003, -0.002, 4.405], [-2.518, 3.56, 4.406], [-6.298, 0.892, 4.402], [-5.038, 0.002, 4.403], [-5.032, 3.567, 4.406], [-3.777, 0.886, 4.41], [-2.517, -0.001, 4.41], [-6.296, 4.447, 4.409], [-1.26, 0.892, 4.41], [-1.265, 4.456, 4.408], [-3.773, 4.454, 4.416], [-6.3, 1.784, 5.653], [-0.002, 2.675, 5.654], [-3.78, 1.797, 5.657], [-7.55, 6.225, 5.665], [-5.037, 6.233, 5.668], [-2.519, 2.671, 5.666], [-6.291, 5.34, 5.668], [-5.041, 2.676, 5.666], [-1.256, 1.782, 5.674], [-1.262, 5.346, 5.67], [-3.783, 5.344, 5.685], [-2.524, 6.227, 5.672], [-6.295, 0.891, 6.9], [-0.0, 0.009, 6.91], [-5.039, 0.015, 6.919], [-1.26, 0.867, 6.93], [-0.008, 3.55, 6.93], [-2.517, 3.575, 6.932], [-2.518, -0.003, 6.946], [-5.034, 3.569, 6.934], [-3.77, 0.86, 6.946], [-1.256, 4.444, 6.929], [-6.305, 4.419, 6.954], [-3.778, 4.439, 6.968], [-3.761, 1.885, 8.028], [-6.295, 1.801, 8.134], [-0.001, 2.62, 8.143], [-2.511, 2.61, 8.14], [-6.309, 5.389, 8.113], [-7.557, 6.208, 8.157], [-5.056, 6.203, 8.158], [-3.794, 5.394, 8.186], [-5.021, 2.623, 8.179], [-1.254, 1.75, 8.204], [-2.517, 6.209, 8.19], [-1.259, 5.35, 8.204], [-6.161, 0.346, 9.521], [-1.223, 3.555, 9.733], [-1.287, 7.142, 9.932], [-4.803, 3.641, 9.9], [-3.906, 6.2, 10.28], [-7.072, 2.926, 10.795], [-3.201, 1.702, 10.898], [-6.628, 5.052, 11.333], [-5.826, 1.569, 11.785], [-1.771, 5.265, 11.784], [-1.0, 2.637, 12.413], [-0.263, 7.134, 12.562], [-3.704, 3.786, 12.637], [-2.866, 0.272, 13.183], [-6.251, 3.605, 13.526], [-5.535, 6.237, 13.781], [-4.751, 1.747, 14.222], [-0.656, 5.071, 14.344], [-7.381, 1.434, 14.792], [-3.274, 5.276, 14.873], [-2.516, 2.655, 15.368], [-1.819, 7.124, 15.709], [-5.16, 3.809, 15.947], [-4.418, 0.278, 16.353], [-0.231, 3.561, 16.504], [-7.089, 6.209, 16.9], [-6.351, 1.718, 17.388], [-2.194, 5.021, 17.428], [-1.427, 1.482, 17.858], [-4.824, 5.325, 18.03], [-4.086, 2.652, 18.521], [-3.314, 7.118, 18.864], [-6.758, 3.898, 19.033], [-5.896, 0.225, 19.611]]}}], "notes_on_the_results": {"notes": ["the search could add or remove atoms at the chemical potentials given, as if from a reservoir, and the interface energy includes what that gained; had the two crystals been their only source, with pure elements left over, the same cells would give 4.30 J/m², or less if those elements reacted in turn"]}, "run_times": ["structure search with the learned potential PET-MAD (202 atoms): 890 s on 16 vCPUs (AMD EPYC).", "r²SCAN relaxation in our DFT code (202 atoms): 366 s on 16 vCPUs (Intel Xeon).", "r²SCAN single point in our DFT code (202 atoms): 675 s on 16 vCPUs (Intel Xeon)."]}